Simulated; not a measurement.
{"formula": "Ca3LaTl4", "space_group": "R-3m", "property": "Bader charges", "method": {"name": "r²SCAN, with Bader's analysis of the density", "program": "our DFT code", "known_error": "In our tests on over 100 crystals, our DFT code's and VASP's mean charges of an element differed by 0.01 e in the median, and by about 0.3 e at most, in perchlorates, where our DFT code's match a calculation with all the electrons."}, "notes": ["A Bader charge is not an oxidation state: in a salt it's usually smaller, and in an alloy it also counts how the atoms share the space.", "Our own script averages the atoms' charges, and gives any maximum of the density on a bond between two like atoms of a non-metal or metalloid to those atoms.", "Electrons between the atoms, as in an electride, count as an atom's unless the density has a maximum there.", "The values leave out spin–orbit coupling."], "structure": {"cell": {"a": 5.495, "c": 27.147}, "sites": [["Ca", "3a", 0, 0, 0], ["Ca", "6c", 0, 0, 0.2521], ["La", "3b", 0, 0, 0.5], ["Tl", "6c", 0, 0, 0.1234], ["Tl", "6c", 0, 0, 0.3745]], "relaxed_in": "r²SCAN", "starting_structure": "a calculated one from the Alexandria database"}, "values": {"mean_charges_e": {"Ca": 1.34, "La": 1.31, "Tl": -1.33}, "mean_basin_volumes_Å3": {"Ca": 15.8, "La": 26.0, "Tl": 40.8}}, "ground_state": {"method": "r²SCAN", "program": "our DFT code", "energy_above_hull_meV_per_atom": 1, "magnetic_order": "none"}, "run_times": {"this_property": ["Our DFT code, r²SCAN single point with Bader charges (8 atoms, 400 k-points): 28 s on 4 vCPUs (Intel Xeon)."]}}